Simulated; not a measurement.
{"formula": "LiCo(CO3)(PO4)", "space_group": "P2_1", "property": "Bader charges", "method": {"name": "r²SCAN+U (U = 2.3 eV on Co), with Bader's analysis of the density", "program": "our DFT code", "known_error": "In our tests on over 100 crystals, our DFT code's and VASP's mean charges of an element differed by 0.01 e in the median, and by about 0.3 e at most, in perchlorates, where our DFT code's match a calculation with all the electrons."}, "notes": ["Sites are numbered by element in the order of the structure's list, and are given only where an element's atoms differ by 0.05 e or more.", "A Bader charge is not an oxidation state: in a salt it's usually smaller, and in an alloy it also counts how the atoms share the space.", "Our own script averages the atoms' charges, and gives any maximum of the density on a bond between two like atoms of a non-metal or metalloid to those atoms.", "The remaining notes are on the crystal's structure and ground state.", "In our tests on oxides, the gap in r²SCAN with a U missed measured ones by 0.5 eV on average, and was about as often too wide as too narrow.", "r²SCAN+U can choose the wrong magnetic order, or give one to a crystal that really has none."], "structure": {"cell": {"a": 4.917, "b": 6.012, "c": 8.452, "beta": 93.79}, "sites": [["Li", "2a", 0.2216, 0, 0.276], ["Co", "2a", 0.2069, 0.2502, 0.8325], ["C", "2a", 0.2806, 0.2496, 0.5643], ["P", "2a", 0.2814, 0.7553, 0.9269], ["O", "2a", 0.0412, 0.2547, 0.623], ["O", "2a", 0.1407, 0.7651, 0.0824], ["O", "2a", 0.1815, 0.5593, 0.8201], ["O", "2a", 0.2067, 0.9507, 0.8141], ["O", "2a", 0.3277, 0.2261, 0.4259], ["O", "2a", 0.4089, 0.2401, 0.035], ["O", "2a", 0.4692, 0.2661, 0.683]], "relaxed_in": "r²SCAN+U (U = 2.3 eV on Co)", "starting_structure": "a calculated one from the Materials Project"}, "values": {"mean_charges_e": {"Li": 0.92, "Co": 1.74, "C": 2.39, "P": 3.88, "O": -1.28}, "charges_of_unlike_sites_e": {"O1": -1.06, "O2": -1.43, "O3": -1.39, "O4": -1.31, "O5": -1.26, "O6": -1.42, "O7": -1.05}, "mean_basin_volumes_Å3": {"Li": 3.3, "Co": 6.9, "C": 3.4, "P": 2.8, "O": 15.3}}, "ground_state": {"method": "r²SCAN+U", "program": "our DFT code", "energy_above_hull_meV_per_atom": 109, "magnetic_order": "antiferromagnetic"}, "run_times": {"this_property": ["Our DFT code, r²SCAN+U single point with Bader charges (44 atoms, 80 k-points, spin-polarised): 7.0 min on 16 vCPUs (Intel Xeon)."]}}